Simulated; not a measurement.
{"formula": "Ba2TmCu3O7", "space_group": "Pmmm", "property": "band gap", "method": {"name": "HSE06, without phonons or spin–orbit coupling", "program": "our DFT code", "known_error": "In our tests HSE06 left no gap in two magnets that are measured to have one of about 1 eV or more."}, "notes": ["The calculation keeps the crystal's symmetry, so it could miss a gap that needs orbitals or charges to order, or atoms to pair.", "The remaining notes are on the crystal's structure and ground state.", "Tm is calculated as trivalent, with its 4f electrons held in the core, so their moment and levels are left out. Its PAW file is pslibrary's, regenerated with an added f projector that was set by agreement with VASP.", "Without a U, r²SCAN can turn an insulating oxide or halide with moments into a metal.", "r²SCAN can give a metal moments that are too large, or that the real one lacks, and can choose the wrong order."], "caution": "Some of these results are doubtful; see the notes after them.", "structure": {"cell": {"a": 3.798, "b": 3.854, "c": 11.609}, "sites": [["Ba", "2q", 0, 0, 0.3169], ["Tm", "1a", 0, 0, 0], ["Cu", "1h", 0.5, 0.5, 0.5], ["Cu", "2t", 0.5, 0.5, 0.1425], ["O", "1d", 0.5, 0, 0.5], ["O", "2r", 0, 0.5, 0.1187], ["O", "2s", 0.5, 0, 0.1193], ["O", "2t", 0.5, 0.5, 0.3405]], "relaxed_in": "r²SCAN", "starting_structure": "a calculated one from the Materials Project"}, "values": {"band_gap_eV": 0.0, "sizes_of_the_largest_moments_within_atomic_spheres_μB": {"Cu": 0.65}}, "ground_state": {"method": "r²SCAN", "program": "our DFT code", "energy_above_hull_meV_per_atom": 14, "band_gap_eV": 0.0, "magnetic_order_without_4f_moments": "antiferromagnetic"}, "notes_on_the_results": {"notes": ["HSE06's state is the lower of two that were found with the d or f orbitals filled differently, by 2 meV per atom."]}, "run_times": {"this_property": ["Our DFT code, HSE06 single point with band energies, 2 runs (26 atoms, 75 k-points, bands at 10 k-points, spin-polarised): 19 to 24 min each on 32 vCPUs (AMD EPYC).", "Our DFT code, PBEsol+U single point, 2 runs (26 atoms, 9 k-points, spin-polarised): 21 to 24 s each on 4 vCPUs (AMD EPYC).", "Our DFT code, PBEsol+U search for the lowest filling of the orbitals (26 atoms, 9 k-points, spin-polarised, light settings): 21 s on 4 vCPUs (AMD EPYC).", "Together these used 23 vCPU-hours."]}}